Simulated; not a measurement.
{"formula": "RbBiIF3", "space_group": "C2/m", "property": "Bader charges", "method": {"name": "r²SCAN, with Bader's analysis of the density", "program": "our DFT code", "known_error": "In our tests on over 100 crystals, our DFT code's and VASP's mean charges of an element differed by 0.01 e in the median, and by about 0.3 e at most, in perchlorates, where our DFT code's match a calculation with all the electrons."}, "notes": ["A Bader charge is not an oxidation state: in a salt it's usually smaller, and in an alloy it also counts how the atoms share the space.", "Our own script averages the atoms' charges, and gives any maximum of the density on a bond between two like atoms of a non-metal or metalloid to those atoms.", "The values leave out spin–orbit coupling.", "The remaining notes are on the crystal's structure and ground state.", "Without spin–orbit coupling, the gap in r²SCAN of a compound of Pb, Bi or Po can be far wider than the real one, as it is in PbTe and Bi₂Te₃.", "With spin–orbit coupling a gap in r²SCAN is usually too narrow, so it needn't be nearer the real one than the gap without."], "values": {"mean_charges_e": {"Rb": 0.91, "Bi": 2.03, "I": -0.65, "F": -0.76}, "mean_basin_volumes_Å3": {"Rb": 26.9, "Bi": 19.9, "I": 50.1, "F": 16.1}}, "structure": {"cell": {"a": 15.435, "b": 4.255, "c": 9.779, "beta": 114.74}, "sites": [["Rb", "4i", 0.1674, 0, 0.1211], ["Bi", "4i", 0.4792, 0, 0.2819], ["I", "4i", 0.145, 0, 0.5655], ["F", "4i", 0.0295, 0, 0.8066], ["F", "4i", 0.3499, 0, 0.0874], ["F", "4i", 0.4297, 0, 0.8258]], "relaxed_in": "r²SCAN", "starting_structure": "a calculated one from the Alexandria database"}, "ground_state": {"method": "r²SCAN", "program": "our DFT code", "energy_above_hull_meV_per_atom": 25, "magnetic_order": "none"}, "run_times": {"this_property": ["Our DFT code, r²SCAN single point with Bader charges (12 atoms, 144 k-points): 54 s on 4 vCPUs (Intel Xeon)."]}}